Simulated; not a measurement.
{"formula": "Fr3Mn2I8", "space_group": "R-3m", "property": "magnetic ordering temperature, exchange couplings and magnons", "method": {"name": "r²SCAN linear response, with a classical Monte Carlo", "program": "The DFT code and UppASD 6.0.2", "known_error": "For each of ten metals of 3d elements in our tests, it gave too high an ordering temperature, by a factor of up to two, and for SrFeO₃ by four."}, "notes": ["These values belong to the calculated collinear order, which may well not be the real one, and another order would have others.", "The spins are turned slightly, with all the electrons free to relax, and the energy is mapped on E = −Σ J e·e over pairs of unit vectors, so a positive J favours parallel spins.", "The response is on a k-mesh of 196 points, with 142 empty bands and a smearing of 0.1 eV.", "The response leaves out the U with which the crystal was relaxed.", "The model leaves out anisotropy, which can hold a collinear order against a small gain.", "The Curie–Weiss temperature is much rougher than an ordering temperature, and can have the wrong sign where couplings compete.", "A coupling's neighbours are the number of such pairs that an atom of its first site has, on average.", "The values leave out spin–orbit coupling.", "The remaining notes are on the crystal's structure and ground state.", "Nearly all the compounds of Fr from which the hull is built are copies of like elements' compounds, so a missing competing phase is likelier than usual.", "r²SCAN+U+rVV10 can choose the wrong magnetic order, or give one to a crystal that really has none."], "caution": "Some of these results are doubtful; see the notes after them.", "values": {"curie_temperature_K": null, "mean_field_temperature_K": 162, "curie_weiss_temperature_K": 161, "model_keeps_the_order": false, "magnon_bandwidth_meV": null, "mean_spins_with_what_they_induce_μB": {"Mn": 4.49}, "chief_couplings": [{"pair": "Mn–Mn", "distance_Å": 6.3, "neighbours": 1, "J_meV": -0.32}, {"pair": "Mn–Mn", "distance_Å": 6.53, "neighbours": 3, "J_meV": 0.05}, {"pair": "Mn–Mn", "distance_Å": 8.07, "neighbours": 6, "J_meV": 7.32}]}, "structure": {"cell": {"a": 8.065, "c": 32.616}, "sites": [["Fr", "3a", 0, 0, 0], ["Fr", "6c", 0, 0, 0.2067], ["Mn", "6c", 0, 0, 0.4035], ["I", "6c", 0, 0, 0.3222], ["I", "18h", 0.1597, 0.8403, 0.1045]], "relaxed_in": "r²SCAN+U+rVV10 (U = 1.7 eV on Mn)", "starting_structure": "a guess, made by putting other elements into another crystal's structure, with its cell estimated from like compounds, by learned potentials and a fit to DFT's volumes"}, "ground_state": {"method": "r²SCAN+U+rVV10", "program": "dft", "energy_above_hull_meV_per_atom": 78, "magnetic_order": "ferromagnetic", "kind_of_order_is_decided_in_this_method": false}, "notes_on_the_results": {"notes": ["An oxide or a halide without a gap is often a false metal, whose couplings can be far from the real crystal's.", "In this calculation it is a metal.", "All of one atom's couplings add up to: Mn +41.6 meV. The model fades them out between 7 and 14 Å, and each sum is of the faded ones, though the chief couplings are given whole.", "Cooled in UppASD, the model ends in another collinear order, 0.21 meV per spin below this order. That gain is 1.0% of the cooled state's energy. In that state the Mn–Mn pairs at 6.30 Å that are parallel in this order have a mean cosine of −1.00, and the Mn–Mn pairs at 10.23 Å that are parallel in this order have a mean cosine of −1.00.", "In a classical Monte Carlo (UppASD) the cooled state orders at 93 K, against 162 K in mean field. Since that state isn't the collinear order that was calculated, only the mean-field figure, which is nearly the same for both, is given as a value. In one direction its order has next to no stiffness, since its layers or chains are hardly coupled or since couplings cancel, and a lone layer or chain of such spins never quite orders. So the Monte Carlo's figure is only an estimate: the temperature at which the order spreads across the finite sample that was simulated, or across one of its layers. Whether and where the real crystal orders would depend on its anisotropy and on quantum fluctuations, which are left out.", "The remaining notes are on the crystal's structure and ground state.", "The magnetic order is undecided, since the lowest states are too close to rank with confidence.", "The Mn ions lie on a symmetry axis and, by a rough count from the net moment, may have their d level partly filled. Uniform strains that split it led to no clearly lower state, but no run started from a Jahn–Teller distortion that alternates from ion to ion. So r²SCAN+U+rVV10 could have missed a gap that needs such a distortion, or an order of the orbitals or charges.", "The crystal comes out as a metal with its U, which suits insulators: a U favours moments, and an order of charges or orbitals that would open a gap can be missed.", "Spin–orbit coupling takes the ground state's density of states at the Fermi level from 0.54 to 0.41 per eV per atom."]}, "run_times": {"this_property": ["r²SCAN single point (13 atoms, 36 k-points, spin-polarised, light settings): 96 s on 4 vCPUs (Intel Xeon).", "r²SCAN single point with exchange couplings (13 atoms, 196 k-points, spin-polarised): 29 min on 16 vCPUs (Intel Xeon).", "UppASD, classical Heisenberg Monte Carlo temperature scan with the model's ground state (2 spins and 37 couplings per cell, supercells of some thousands of spins): 85 s on 16 vCPUs (AMD EPYC).", "Together these used 8.2 vCPU-hours."]}}